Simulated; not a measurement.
{"formula": "Hf", "space_group": "P6_3/mmc", "property": "a first look at the mean thermal expansion and, from orthorhombic up, each axis's", "method": {"name": "quasi-harmonic phonons in a learned potential, starting from the crystal as relaxed in r²SCAN", "program": "the learned potential PET-MAD", "settings": {"potential": "PET-MAD"}, "run_in": "PET-MAD", "by_quantity": ["bulk modulus: PET-MAD, Reuss's bound at 300 K, on a structure that the potential relaxed and DFT didn't", "Grüneisen parameter: PET-MAD, quasi-harmonic to first order, on a structure that the potential relaxed and DFT didn't, at 300 K", "heat capacity: PET-MAD, quasi-harmonic to first order, at constant pressure, on a structure that the potential relaxed and DFT didn't, at 300 K", "linear thermal expansion: PET-MAD, quasi-harmonic to first order, on a structure that the potential relaxed and DFT didn't, at 300 K; a mean over directions", "mean linear thermal expansion: PET-MAD, quasi-harmonic to first order, on a structure that the potential relaxed and DFT didn't; a mean over directions"], "in_general": "The potential, not DFT, relaxes the crystal, whose phonons are calculated with it pulled and pushed. Grüneisen's relation gives the expansion, at the volume of 0 K. A potential's phonons can change erratically with strain. Which axis expands most is often wrong. The potential gives the forces and stresses. Our own scripts relax the crystal and take its compliance and force constants by finite differences, phonopy interpolates those, and the scripts sum over the modes.", "caveats": ["This first-order formula was chosen here over the full quasi-harmonic one because it matched measured expansions better, and this crystal may have been among those compared."]}, "notes": ["Thermal expansion, quasi-harmonic to first order, in the learned potential PET-MAD, which learned r²SCAN. The potential itself relaxed the crystal, to 22.52 Å³ per atom, and every value here is for that structure, which DFT didn't relax. The phonons are on a dense mesh, with the crystal pulled and pushed a little. The axes are those of its cell in P6_3/mmc, with a = 3.20 and c = 5.08 Å. The values along them are very unsure: the length of our pulls alone can part two equivalent directions by 10 × 10⁻⁶/K, as it did when hcp Zr was treated as orthorhombic. It leaves out electrons, spins, defects, melting and other changes of phase, and any anharmonicity beyond the modes' shift with strain."], "values": {"mean_linear_thermal_expansion_at_300_K_by_a_learned_potential_in_10⁻⁶/K": 7.2, "mean_linear_thermal_expansion_from_300_to_1000_K_by_a_learned_potential_in_10⁻⁶/K": 7.3, "mean_Grüneisen_parameter_at_300_K_by_a_learned_potential": 0.97, "thermal_pressure_coefficient_at_300_K_by_a_learned_potential_in_MPa/K": 1.74, "Reuss_bulk_modulus_at_300_K_by_a_learned_potential_in_GPa": "79.8 (and 80.7 at 0 K without vibrations)", "heat_capacity_at_constant_pressure_at_300_K_by_a_learned_potential_in_J/(K·mol_of_atoms)": 24.6, "thermal_expansion_along_a_at_300_K_by_a_learned_potential_in_10⁻⁶/K": 6.9, "thermal_expansion_along_b_at_300_K_by_a_learned_potential_in_10⁻⁶/K": 6.9, "thermal_expansion_along_c_at_300_K_by_a_learned_potential_in_10⁻⁶/K": 7.9}, "structure": {"cell": {"a": 3.198, "c": 5.047}, "sites": [["Hf", "2c", "1/3", "2/3", 0.25]], "relaxed_in": "r²SCAN", "starting_structure": "a measured one from the Crystallography Open Database"}, "notes_on_the_results": {"notes": ["At 300 K the mean linear coefficient is 7.2 × 10⁻⁶/K: 6.9 across c and 7.9 along c. The mean coefficient is 5.9 at 100 K, 7.0 at 200 K, 7.3 at 400 K, 7.3 at 500 K, 7.4 at 700 K, 7.4 at 1000 K and 7.4 at 1300 K, and averages 7.3 from 300 to 1000 K. The modes and the stiffness are kept as at 0 K, so a real crystal's coefficient usually rises further when hot.", "At 300 K the coefficient is the mean Grüneisen parameter, 0.97, times the heat capacity, 1.80 J/(K cm³), over three times the bulk modulus, 80.5 GPa by Reuss's bound, all at the volume that zero-point motion gives at 0 K. The first two multiply to the thermal pressure coefficient, by which the pressure rises at fixed volume: 1.74 MPa/K.", "The lowest third of the modes, at 70 cm⁻¹ on average, have a Grüneisen parameter of 0.20, and add 0.5 × 10⁻⁶/K to the mean coefficient. For the middle third (103 cm⁻¹) those are 1.20 and 3.0, and for the highest (127 cm⁻¹) 1.53 and 3.7.", "If the cell were held, the thermal pressure would grow by 1.63 across c and 2.00 along c, in MPa/K. The compliances that turn that into strain, at the volume of 0 K, are S₁₁ + S₁₂ = 5.09, S₁₃ = −0.73 and S₃₃ = 5.17 per TPa.", "Zero-point motion changes the static crystal's volume by +0.18%, and warming to 300 K by a further +0.50%. That takes the bulk modulus from the static crystal's 80.7 GPa to 79.8. The heat capacity at 300 K is 24.4 J/(K·mol of atoms) at constant volume, and 24.6 at constant pressure."], "on_the_method": {"caveats": ["The phonons are on a dense mesh, with the crystal pulled and pushed a little. The axes are those of its cell in P6_3/mmc, with a = 3.20 and c = 5.08 Å. The values along them are very unsure: the length of our pulls alone can part two equivalent directions by 10 × 10⁻⁶/K, as it did when hcp Zr was treated as orthorhombic. It leaves out electrons, spins, defects, melting and other changes of phase, and any anharmonicity beyond the modes' shift with strain."]}}, "run_times": {"this_calculation": ["The learned potential PET-MAD, relaxation (2 atoms): 10 s on 4 vCPUs (AMD EPYC).", "The learned potential PET-MAD, relaxation, and quasi-harmonic phonons in supercells (2-atom unit cell): 30 s on 4 vCPUs (AMD EPYC).", "Together these used 2.7 vCPU-minutes."]}}